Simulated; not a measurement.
{"material": "amorphous In₈₀W₂₀ oxide", "nominal_atomic_percent": {"In": 28.57, "O": 64.29, "W": 7.14}, "how_its_cells_were_made": "The learned potential PET-MAD-S 1.6 cooled 6 melts of about 98 atoms (starting temperature 3100 to 3600 K) at 69 to 210 K/ps, with its pressure corrected to DFT's, to 45% of their starting temperature, and then to 300 K in a few ps. VASP, in r²SCAN+rVV10 without spin, then relaxed each glass's atoms and volume at 0 K. Springs kept the hot anions from pairing. So fast a quench leaves more disorder than a real glass has, and the composition may really crystallise or unmix.", "cells": 6, "density": {"method": "The volume that VASP's r²SCAN+rVV10 gave after the learned potential's quench.", "known_error": "It was 4% from the measured density (root mean square) in 45 oxide glasses and dense films.", "g_per_cm3": 6.84}, "thermal_conductivity": {"method": "Calculated by the harmonic theory of Allen and Feldman, in r²SCAN+rVV10 without spin, by our plane-wave PAW DFT code. That relaxed each cell's atoms again at its volume, to 0.003 eV/Å, and found its force constants by perturbation theory, at 500 eV and Γ. They were interpolated to 4×4×4 wavevectors, with the long-ranged forces of the Born charges. A mode's diffusivity sums its couplings to the others by the heat flux, and we gave that sum's delta function a Gaussian's standard deviation of 1 meV, which is four spacings of the lower half of the modes. The modes have Bose–Einstein statistics, and the structure is frozen at every temperature. Anharmonicity, the long free paths of sound waves, any electrons' heat and a film's interfaces are left out.", "known_error": "It usually reads low, and it failed its check on films. For about 55 bulk oxide glasses at room temperature, it gave a median 0.8 of the measured value, and 0.65 to 1.1 for eight in ten. About a quarter of those were measured as diffusivities, which we multiplied by our own heat capacities. For 19 oxide and nitride films the median was 0.8 too, but that range was 0.5 to 1.6, and it predicted the changes between one laboratory's films no better than assuming none. In–Zn and In–Ga–Zn oxides read 0.45 to 0.75, and no oxide of Hf or Zr could be checked. Other temperatures are nearly unchecked, and the cold values can be much lower still, as Si₃N₄'s was at 100 K.", "numerical_tests": "In tests on three to fourteen oxide cells each, other k-points, a higher cutoff or HSE06 moved the value at 300 K by under 2%. Twice the atoms moved Al₂O₃'s by 2%, and SiO₂'s by −1 ± 8%. VASP's force constants, with our own sum, agreed within 3% in two cells.", "at_300_k_w_per_m_k": 0.655, "its_standard_error_over_the_cells": 0.01, "by_cell_at_300_k_w_per_m_k": {"1": 0.687, "2": 0.634, "3": 0.617, "4": 0.678, "5": 0.65, "6": 0.662}, "thermal_diffusivity_at_300_k_mm2_per_s": 0.279, "by_temperature_w_per_m_k": {"100 K": 0.387, "150 K": 0.495, "200 K": 0.569, "250 K": 0.619, "300 K": 0.655, "400 K": 0.698, "500 K": 0.722, "600 K": 0.737}}, "minimum_thermal_conductivity": {"method": "Cahill and Pohl's formula, for comparison, with the speeds of sound from Voigt's averages of VASP's r²SCAN+rVV10 elastic constants. For those a learned potential proposed how the ions follow a strain.", "known_error": "For about 75 oxides and nitrides, the value at 300 K was a median 1.0 times the measured one, and 0.7 to 1.6 for eight in ten. Such cells' Young's moduli average about a fifth under the measured ones, so the speeds are probably a tenth low.", "longitudinal_and_transverse_speeds_km_per_s": [4.35, 2.17], "at_300_k_w_per_m_k": 0.78, "at_high_temperature_w_per_m_k": 0.85}, "thermodynamics": {"method": "Our harmonic sums over the same r²SCAN+rVV10 modes of our DFT code, at constant volume.", "known_error": "They weren't checked against measurements. They leave out anharmonicity, expansion, the glass transition and the configurational entropy.", "heat_capacity_j_per_g_k": {"100 K": 0.161, "150 K": 0.228, "200 K": 0.279, "250 K": 0.316, "300 K": 0.343, "400 K": 0.378, "500 K": 0.399, "600 K": 0.411}, "vibrational_entropy_at_300_k_j_per_k_and_mole_of_atoms": 22.5, "zero_point_energy_mev_per_atom": 64.2}, "vibrations": {"method": "Our sums over the same harmonic r²SCAN+rVV10 modes and Allen–Feldman diffusivities of our DFT code, with the cells pooled. A participation ratio is 1 where all atoms share a mode's energy equally.", "known_error": "They weren't checked against measurements. In four cells of various glasses, VASP's wavenumbers agreed within about 5 cm⁻¹ (root mean square). So small a cell describes the lowest band poorly, and overstates a localised mode's participation ratio.", "columns": ["per cent of the modes", "their mean diffusivity in mm²/s", "per cent of the conductivity at 300 K", "their mean participation ratio at Γ", "per cent of the infrared intensity at Γ, by the Born charges of every cell"], "by_wavenumber_per_cm": {"0 to 50": [2.9, 0.64, 8.7, 0.23, 0.3], "50 to 100": [10.4, 0.42, 19.9, 0.28, 1.3], "100 to 150": [11.6, 0.361, 18.8, 0.33, 3.0], "150 to 200": [9.9, 0.303, 13.1, 0.37, 4.0], "200 to 250": [8.3, 0.223, 7.8, 0.36, 4.5], "250 to 300": [6.7, 0.188, 5.1, 0.32, 6.3], "300 to 350": [6.7, 0.207, 5.3, 0.29, 8.7], "350 to 400": [6.9, 0.211, 5.2, 0.27, 8.3], "400 to 450": [6.0, 0.206, 4.1, 0.23, 9.3], "450 to 500": [5.4, 0.205, 3.4, 0.2, 10.3], "500 to 550": [5.2, 0.196, 2.8, 0.18, 7.9], "550 to 600": [4.4, 0.17, 1.9, 0.15, 6.4], "600 to 650": [4.1, 0.159, 1.5, 0.13, 6.5], "650 to 700": [3.1, 0.15, 1.0, 0.1, 4.6], "700 to 750": [2.2, 0.146, 0.6, 0.1, 3.6], "750 to 800": [1.4, 0.121, 0.3, 0.07, 4.6], "800 to 850": [1.6, 0.146, 0.3, 0.07, 4.2], "850 to 900": [1.4, 0.084, 0.1, 0.06, 3.6], "900 to 950": [1.0, 0.054, 0.1, 0.05, 1.6], "950 to 1000": [0.9, 0.014, 0.0, 0.04, 0.8]}}, "dielectric_response": {"method": "Perturbation theory in r²SCAN+rVV10 by our DFT code, on a shifted 2×2×2 mesh, with the ions' part from the harmonic modes at Γ. One soft mode can dominate that part in a cell, so these are medians over every cell.", "known_error": "These weren't themselves checked against measurements. In 356 oxide cells both constants were a median 2% above those of a method in VASP, whose static constant erred by about 25% against measured oxides. That one was 1.6 to 1.8 times too high for five of nine films with much La or Zr, and only 0.4 to 0.6 of the four highest measured constants, those of Nb₂O₅, SrTa₂O₆, LaLuO₃ and a bismuth borate.", "electronic_dielectric_constant": 4.28, "static_dielectric_constant": 16.3, "mean_born_charges_e": {"In": 3.38, "O": -2.12, "W": 5.55}}, "notes_on_the_results": {"remarks": ["1 of the 6 melts showed Bragg peaks at first, and ended amorphous only when cooled again, faster."]}, "run_times": ["r²SCAN+rVV10 relaxation, perturbation theory with a field and Allen–Feldman sums in our DFT code, 6 runs (98 atoms): 534 to 643 s each on 16 vCPUs (AMD EPYC)."]}